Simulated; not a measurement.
{"formula": "LaPdSn4", "space_group": "Cmcm", "property": "Mössbauer parameters", "of": {"nucleus": "119Sn"}, "method": {"name": "r²SCAN", "program": "dft", "known_error": "In our tests its isomer shifts missed 27 measured ones by 0.12 mm/s on average, and its splittings were typically a quarter off, and too large for tin(II)."}, "notes": ["The parameters are for atoms at rest. Velocities are for the γ ray of 23.87 keV. The splitting has the sign of eQVzz, for the excited level's tabulated quadrupole moment Q of −132 mb (Stone, IAEA, INDC(NDS)-0833, 2021). A site's number counts its element's sites in the structure's order.", "The isomer shift is against CaSnO₃ or SnO₂, from the density at the nucleus by a straight line that is fitted to the measured shifts of 27 sites. How well it ranks similar crystals hasn't been tested.", "Spin–orbit coupling is left out, which can move the gradients at and beside Sn. In our tests it moved some heavy elements' by next to nothing, and Bi's in Bi₂Se₃ by over half.", "Where the asymmetry is near 1, the signs and Vzz's axis say little."], "caution": "The crystal's structure or ground state is in some doubt; see the notes after the results.", "values": {"sites": {"Sn1": {"isomer_shift_mm_per_s": 2.27, "quadrupole_splitting_mm_per_s": 1.57, "Vzz_1e21_V_per_m2": -16.8, "asymmetry": 0.91, "Vzz_axis": "at 77° to its shortest bond (to Sn)"}, "Sn2": {"isomer_shift_mm_per_s": 2.3, "quadrupole_splitting_mm_per_s": -1.64, "Vzz_1e21_V_per_m2": 19.8, "asymmetry": 0.06, "Vzz_axis": "along a"}, "Sn3": {"isomer_shift_mm_per_s": 2.23, "quadrupole_splitting_mm_per_s": 0.67, "Vzz_1e21_V_per_m2": -7.66, "asymmetry": 0.57, "Vzz_axis": "along a"}}, "mean_isomer_shift_mm_per_s": 2.26}, "structure": {"cell": {"a": 4.414, "b": 21.344, "c": 6.566}, "sites": [["La", "4c", 0, 0.4021, 0.25], ["Pd", "4c", 0, 0.6937, 0.25], ["Sn", "4a", 0, 0, 0], ["Sn", "4c", 0, 0.5688, 0.25], ["Sn", "8f", 0, 0.1968, -0.0023]], "relaxed_in": "r²SCAN", "starting_structure": "a calculated one from the Alexandria database"}, "ground_state": {"method": "r²SCAN", "program": "dft", "energy_above_hull_meV_per_atom": 63, "magnetic_order": "none"}, "notes_on_the_results": {"notes": ["By Löwdin's projections, Sn1's valence shell holds 1.46 s and 2.63 p electrons, of which the p orbital along the axis of Vzz holds 1.03 electrons, and the two across it 0.80 each on average; Sn2's valence shell holds 1.48 s and 2.57 p electrons, of which the p orbital along the axis of Vzz holds 0.71 electrons, and the two across it 0.93 each on average; Sn3's valence shell holds 1.49 s and 2.58 p electrons, of which the p orbital along the axis of Vzz holds 0.92 electrons, and the two across it 0.83 each on average. These counts move charge from anions to cations, so they compare only between sites with like neighbours, and to about 0.03 electron. In our tests such counts followed large changes of a gradient, but not always those of about 10%. In a few test crystals an s electron was worth about +3.6 mm/s of shift, and a p electron −0.4.", "The remaining notes are on the crystal's structure and ground state.", "The crystal's relaxation moved far from the starting structure."]}, "run_times": {"this_property": ["r²SCAN single point with electric field gradients, 2 runs (12 atoms): 14 s (336 k-points) and 18 s (630 k-points) on 16 vCPUs (AMD EPYC).", "r²SCAN single point (12 atoms, 336 k-points): 22 s on 16 vCPUs (AMD EPYC).", "Together these used 14 vCPU-minutes."]}}